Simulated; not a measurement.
{"formula": "CeAu3Al7", "space_group": "R-3c", "property": "relaxed structure and formation energy", "method": {"name": "r²SCAN", "program": "our DFT code", "known_error": "On alloys and other crystals with few anions or none in our tests, it missed measured formation enthalpies by 0.05 eV per atom and volumes by 1.5% on average."}, "notes": ["A learned potential took the relaxation's first steps, and DFT finished it. No distortion of lower symmetry was looked for, except any that an order of spins or orbitals brings, so the crystal may be unstable against one.", "The values with spin–orbit coupling rest on a further run, with no atom moved and the spins started along c. All the others leave it out. In our tests on six compounds, our DFT code and VASP differed by 0.01 eV per atom on average in the coupling's effect on the formation energy.", "The hull is built from a list of measured and predicted phases of these elements, in the same method. Most of those were relaxed by a learned potential and then loosely by DFT, which in a few left the potential's cell as it was.", "In our tests the cohesive energies of 22 transition metals missed by 0.4 eV per atom on average, and a compound carries its elements' errors in proportion.", "The states at the Fermi level are averaged over about 0.1 eV.", "A label such as Al1 counts that element's sites, in the structure's order.", "The formation energy is relative to fcc Ce, fcc Au and fcc Al.", "Our list of phases has no other structure of this formula, so none was compared.", "r²SCAN leaves the 4f electron of trivalent Ce at the Fermi level, which can make an insulator a metal. A partly filled 4f shell has several states in r²SCAN, and a calculation can end in one that is up to 0.1 eV per atom above the lowest.", "r²SCAN can give a metal moments that are too large, or that the real one lacks, and can choose the wrong order.", "The moment on Ce is the spin alone, without the orbital moment, which opposes the spin and is usually larger."], "caution": "Some of these results are doubtful; see the notes after them.", "structure": {"cell": {"a": 8.12, "c": 21.135}, "sites": [["Ce", "6b", 0, 0, 0], ["Au", "18e", 0.3215, 0, 0.25], ["Al", "6a", 0, 0, 0.25], ["Al", "36f", 0.0102, 0.2042, 0.1371]], "relaxed_in": "r²SCAN", "before_relaxation": {"source": "a measured one from the Crystallography Open Database", "space_group": "R-3c", "cell": {"a": 8.105, "c": 21.1}, "sites": [["Ce", "6b", 0, 0, 0], ["Au", "18e", 0.3213, 0, 0.25], ["Al", "6a", 0, 0, 0.25], ["Al", "36f", 0.0105, 0.2072, 0.1368]]}}, "values": {"formation_energy_eV_per_atom": -0.552, "energy_above_hull_meV_per_atom": 20, "cohesive_energy_eV_per_atom": 4.13, "band_gap_eV": 0.0, "states_at_fermi_level_per_eV_per_atom": 0.27, "unenhanced_sommerfeld_coefficient_mJ_per_K2_per_mol_of_atoms": 0.63, "density_g_per_cm3": 7.59, "volume_Å3_per_atom": 18.29, "magnetic_order": "antiferromagnetic", "kind_of_order_is_decided_in_this_method": false, "net_moment_μB_per_formula_unit": 0.0, "formation_energy_with_spin_orbit_eV_per_atom": -0.584, "band_gap_with_spin_orbit_eV": 0.0, "states_at_fermi_level_with_spin_orbit_per_eV_per_atom": 0.28, "dimensions_of_bonding": 3, "is_polar": false, "nearest_neighbours_Å": {"Au–Al": 2.59, "Ce–Au": 3.27}, "neighbours": {"Ce": "6 Au at 3.27 Å and 12 Al (6 at 3.32 and 6 at 3.39 Å)", "Au": "7 Al at 2.59 to 2.67 Å and 2 Ce at 3.27 Å", "Al1": "3 Au at 2.61 Å and 6 Al at 2.88 Å", "Al2": "3 Au (1 at 2.59, 1 at 2.63 and 1 at 2.67 Å), 5 Al (2 at 2.80, 1 at 2.88 and 2 at 2.91 Å) and 2 Ce at 3.32 and 3.39 Å"}, "lowest_mixture_of_other_formulas": [{"formula": "AuAl2", "space_group": "Fm-3m", "share_of_atoms": 0.545, "formation_energy_eV_per_atom": -0.483, "structure_is_from": "the Materials Project"}, {"formula": "CeAuAl3", "space_group": "I4mm", "share_of_atoms": 0.455, "formation_energy_eV_per_atom": -0.678, "structure_is_from": "the Materials Project"}], "energy_above_that_mixture_meV_per_atom": 20}, "measured": ["Measured at an unlisted temperature: a = 8.105 Å and c = 21.100 Å (Latturner et al., Journal of Solid State Chemistry 170, 48, 2003; COD 1537274). The relaxed volume is 0.5% larger. In the measured cell, the relaxed fractional coordinates put every atom within 0.03 Å of its measured place.", "Measured: volume 18.19 Å³/atom (diffraction)."], "notes_on_the_results": {"notes": ["The relaxed crystal is itself among the listed phases, one from the Materials Project, and the Materials Project or the COD lists a sample in its space group.", "The magnetic order is undecided, since the states that were compared may fill their orbitals differently."]}, "run_times": {"relaxation_and_ground_state": ["Our DFT code, r²SCAN single point, 2 runs (22 atoms): 38 s (108 k-points, light settings) and 69 s (3×3×3 k-mesh, spin-polarised) on 4 vCPUs (AMD EPYC).", "Our DFT code, r²SCAN single point, 7 runs (spin-polarised): from 48 s (22 atoms, 108 k-points, light settings) to 4.9 min (22 atoms, 6×6×6 k-mesh) on 16 vCPUs (AMD EPYC), summing to 16 min.", "Our DFT code, r²SCAN single point, 2 runs (44 atoms, 108 k-points, spin-polarised): 10 to 14 min each on 32 vCPUs (AMD EPYC).", "Our DFT code, r²SCAN relaxation, 3 runs (spin-polarised): from 3.9 min (22 atoms, 100 k-points, 7 steps) to 13 min (44 atoms, 108 k-points, 5 steps) on 16 vCPUs (AMD EPYC), summing to 28 min.", "Our DFT code, r²SCAN relaxation (22 atoms, 6×6×6 k-mesh, spin-polarised, 4 steps): 8.3 min on 32 vCPUs (AMD EPYC).", "Our DFT code, r²SCAN relaxation, with its SCF unconverged (22 atoms, 6×6×6 k-mesh, spin-polarised): 3.2 min on 16 vCPUs (AMD EPYC).", "Our DFT code, r²SCAN single point, with its SCF unconverged (44 atoms, 108 k-points, spin-polarised): 12 min on 16 vCPUs (AMD EPYC).", "Our DFT code, r²SCAN single point with band energies (44 atoms, 108 k-points, bands at 120 k-points, spin-polarised): 14 min on 16 vCPUs (AMD EPYC).", "Our DFT code, r²SCAN single point with density of states (44 atoms, 24 k-points, 192-point k-mesh for the density of states, spin-polarised): 6.9 min on 16 vCPUs (AMD EPYC).", "Our DFT code, r²SCAN+SOC single point with density of states, with its SCF unconverged (44 atoms, 24 k-points, 192-point k-mesh for the density of states): 51 min on 16 vCPUs (AMD EPYC).", "Our DFT code, r²SCAN+SOC single point with density of states (44 atoms, 24 k-points, 192-point k-mesh for the density of states): 43 min on 32 vCPUs (AMD EPYC).", "Together these used 76 vCPU-hours."]}}